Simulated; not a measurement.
{"formula": "KAuBrCl2", "space_group": "C2/m", "property": "effective masses", "method": {"name": "r²SCAN+rVV10 without spin–orbit coupling or phonons, as the bare bands' conductivity masses, averaged over each edge's carriers at 300 K", "program": "Our DFT code and BoltzTraP2 26.3.1"}, "notes": ["A carrier's mass is the harmonic mean over directions.", "The distance to the next band is the least at one k-point, among the states within 0.1 eV of the edge.", "Spin–orbit coupling on its heavy atoms can change the masses markedly.", "Values are capped at 50 mₑ. A heavier mass is only rough, and the interpolation's noise can make it far too light.", "Coordinates of k are in the reciprocal axes of the conventional cell.", "The remaining notes are on the crystal's structure and ground state.", "With spin–orbit coupling a gap in r²SCAN+rVV10 is usually too narrow, so it needn't be nearer the real one than the gap without."], "caution": "Some of these results are doubtful; see the notes after them.", "structure": {"cell": {"a": 11.368, "b": 6.78, "c": 8.205, "beta": 114.69}, "sites": [["K", "4i", 0.2128, 0, 0.7153], ["Au", "2a", 0, 0, 0], ["Au", "2d", 0, 0.5, 0.5], ["Br", "4i", 0.2339, 0, 0.1261], ["Cl", "8j", 0.0583, 0.2584, 0.3468]], "relaxed_in": "r²SCAN+rVV10", "starting_structure": "a calculated one, made by putting other elements into a structure from the Materials Project or the Crystallography Open Database and relaxing it with the learned potential PET-OMat"}, "values": {"electron_mass_mₑ": 0.6, "electron_masses_by_direction_mₑ": {"along c": 0.3, "along b": 0.61, "normal to the bc plane": "over 50"}, "electron_density_of_states_mass_mₑ": 2.2, "effective_density_of_conduction_states_at_300_K_per_cm3": 8.2e+19, "conduction_bottom_at": "zone-boundary point k = (0.5, 0.5, 0)", "distance_to_the_next_conduction_band_eV": 3.3, "hole_mass_mₑ": 3.1, "hole_masses_by_direction_mₑ": {"at 14° from the normal to the bc plane": 1.9, "at 14° from c": 4.0, "along b": 4.6}, "hole_density_of_states_mass_mₑ": 7.2, "effective_density_of_valence_states_at_300_K_per_cm3": 4.8e+20, "valence_top_at": "zone-boundary point k = (1, 0, 0)", "distance_to_the_next_valence_band_eV": 0.0}, "ground_state": {"method": "r²SCAN+rVV10", "program": "our DFT code", "energy_above_hull_meV_per_atom": 17, "magnetic_order": "none"}, "repeats": [{"of": "a calculation of effective masses", "report": ["Carrier masses, on the structure that our DFT code relaxed, by BoltzTraP2 on VASP's bands in r²SCAN+rVV10 without spin–orbit coupling, whose gap is 0.95 eV. They are averaged over the carriers in all of a band edge's valleys at 300 K, with one relaxation time. Below, k is in the reciprocal axes of the conventional cell.", "Electrons, whose edge lies at the zone-boundary point k = (0.5, 0.5, 0): 0.30 mₑ along c, 0.61 along b and 240 normal to the bc plane, with a harmonic mean of 0.61. Their density-of-states mass, with all bands and valleys, is 2.21 mₑ. At the edge's own wavevector, the next band lies 3.67 eV higher. Among the states within 0.1 eV of the edge, that vertical distance falls to about 3.30 eV.", "Holes, whose edge lies at the zone-boundary point k = (1, 0, 0): 2.00 mₑ at 11° from the normal to the bc plane, 4.11 at 11° from c and 4.66 along b, with a harmonic mean of 3.13. Their density-of-states mass, with all bands and valleys, is 7.03 mₑ. At the edge's own wavevector, the next band lies 0.10 eV lower. Among the states within 0.1 eV of the edge, that vertical distance falls to zero.", "A mass over 50 mₑ is only rough, and the interpolation's noise can make it far too light.", "Each run chooses its own uniform k-mesh, which here has 192 points, so part of any difference from another run may be the mesh's."], "run_times": {"this_calculation": ["BoltzTraP2, band interpolation and Boltzmann transport (10 atoms, 4 bands, 782 irreducible k-points): 26 s on 4 vCPUs (Intel Xeon)."]}}], "notes_on_the_results": {"notes": ["Electrons, whose edge lies at the zone-boundary point k = (0.5, 0.5, 0): 0.30 mₑ along c, 0.61 along b and 250 normal to the bc plane, with a harmonic mean of 0.60. Their density-of-states mass, with all bands and valleys, is 2.20 mₑ. At the edge's own wavevector, the next band lies 3.67 eV higher. Among the states within 0.1 eV of the edge, that vertical distance falls to about 3.30 eV.", "HSE06 puts the valence top near k = (0.26, 0, −0.2), so the holes' masses may differ from these.", "The remaining notes are on the crystal's structure and ground state.", "In our tests on compounds of Rh, Ir, Pd, Pt or Au with oxygen or a halogen, so narrow a gap in r²SCAN+rVV10 was typically 45 to 65% narrower than HSE06's, which may itself be too wide."], "on_the_method": {"known_error": "We have no test on bands as narrow as its holes', whose masses depend strongly on the functional, and whose real carriers often hop as small polarons."}}, "run_times": {"this_property": ["Our DFT code, r²SCAN+rVV10 single point with band energies, 6 runs (10 atoms, 36 k-points): from 8 s (bands at 59 k-points) to 25 s (bands at 320 k-points) on 16 vCPUs, summing to 83 s.", "Our DFT code, r²SCAN+rVV10 single point with band energies (10 atoms, 36 k-points, bands at 1 k-point): 17 s on 4 vCPUs (Intel Xeon).", "BoltzTraP2, band interpolation and Boltzmann transport (10 atoms, 4 bands, 782 irreducible k-points): 26 s on 4 vCPUs (Intel Xeon).", "Together these used 25 vCPU-minutes."]}}